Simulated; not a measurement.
{"formula": "RbPdRhF6", "space_group": "Imma", "property": "Bader charges", "method": {"name": "r²SCAN, with Bader's analysis of the density", "program": "our DFT code", "known_error": "In our tests on over 100 crystals, our DFT code's and VASP's mean charges of an element differed by 0.01 e in the median, and by about 0.3 e at most, in perchlorates, where our DFT code's match a calculation with all the electrons."}, "notes": ["Sites are numbered by element in the order of the structure's list, and are given only where an element's atoms differ by 0.05 e or more.", "A Bader charge is not an oxidation state: in a salt it's usually smaller, and in an alloy it also counts how the atoms share the space.", "Our own script averages the atoms' charges, and gives any maximum of the density on a bond between two like atoms of a non-metal or metalloid to those atoms.", "The remaining notes are on the crystal's structure and ground state.", "r²SCAN can choose the wrong magnetic order, or give one to a crystal that really has none."], "caution": "The crystal's structure or ground state is in some doubt; see the notes after the results.", "values": {"mean_charges_e": {"Rb": 0.94, "Pd": 1.32, "Rh": 1.68, "F": -0.66}, "charges_of_unlike_sites_e": {"F1": -0.71, "F2": -0.62, "F3": -0.66}, "mean_basin_volumes_Å3": {"Rb": 30.4, "Pd": 15.0, "Rh": 12.2, "F": 14.7}}, "structure": {"cell": {"a": 7.474, "b": 7.463, "c": 10.558}, "sites": [["Rb", "4e", 0, 0.25, 0.6246], ["Pd", "4c", 0.25, 0.25, 0.25], ["Rh", "4a", 0, 0, 0], ["F", "4e", 0, 0.25, 0.3482], ["F", "4e", 0, 0.25, 0.9365], ["F", "16j", 0.193, 0.0257, 0.126]], "relaxed_in": "r²SCAN", "starting_structure": "a calculated one from the Alexandria database"}, "ground_state": {"method": "r²SCAN", "program": "our DFT code", "energy_above_hull_meV_per_atom": 12, "magnetic_order": "antiferromagnetic"}, "notes_on_the_results": {"notes": ["The remaining notes are on the crystal's structure and ground state.", "Without a U, the gap in r²SCAN of a compound with moments on an open d shell can be several times too narrow."]}, "run_times": {"this_property": ["Our DFT code, r²SCAN single point with Bader charges (18 atoms, 5×5×5 k-mesh, spin-polarised): 54 s on 16 vCPUs (Intel Xeon)."]}}